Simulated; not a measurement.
{"formula": "CaZrO3", "space_group": "Pbam", "property": "effective masses", "method": {"name": "r²SCAN without spin–orbit coupling or phonons, as the bare bands' conductivity masses, averaged over each edge's carriers at 300 K", "program": "The DFT code and BoltzTraP2 26.3.1", "known_error": "In our tests against HSE06 with spin–orbit coupling, r²SCAN's mean masses were 8% off for the electrons of 12 semiconductors and 13% off for the holes of nine, which were mostly too light."}, "notes": ["A carrier's mass is the harmonic mean over directions.", "The distance to the next band is the least at one k-point, among the states within 0.1 eV of the edge.", "The remaining notes are on the crystal's structure and ground state.", "The gap in r²SCAN is typically 20 to 30% too narrow, by our tests."], "structure": {"cell": {"a": 5.755, "b": 11.332, "c": 8.026}, "sites": [["Ca", "4g", 0.2119, 0.1371, 0], ["Ca", "4h", 0.2447, 0.1119, 0.5], ["Zr", "8i", 0.2421, 0.3746, 0.2502], ["O", "4e", 0, 0, 0.3108], ["O", "4f", 0, 0.5, 0.32], ["O", "4g", 0.2316, 0.932, 0], ["O", "4h", 0.2462, 0.8166, 0.5], ["O", "8i", 0.0233, 0.7413, 0.1851]], "relaxed_in": "r²SCAN", "starting_structure": "a calculated one from the Alexandria database"}, "values": {"electron_mass_mₑ": 0.76, "electron_masses_by_direction_mₑ": {"along a": 0.51, "along b": 0.62, "along c": 2.6}, "electron_density_of_states_mass_mₑ": 0.9, "effective_density_of_conduction_states_at_300_K_per_cm3": 2.1e+19, "conduction_bottom_at": "Γ", "distance_to_the_next_conduction_band_eV": 0.15, "hole_mass_mₑ": 2.6, "hole_masses_by_direction_mₑ": {"along b": 2.1, "along a": 2.3, "along c": 4.5}, "hole_density_of_states_mass_mₑ": 3.8, "effective_density_of_valence_states_at_300_K_per_cm3": 1.8e+20, "valence_top_at": "Γ", "distance_to_the_next_valence_band_eV": 0.0}, "ground_state": {"method": "r²SCAN", "program": "dft", "energy_above_hull_meV_per_atom": 27, "magnetic_order": "none"}, "notes_on_the_results": {"notes": ["The remaining notes are on the crystal's structure and ground state.", "The crystal lies 27 meV per atom above another structure of this formula, a measured one (COD 1532747) in space group Pnma."]}, "run_times": {"this_property": ["r²SCAN single point with band energies, 6 runs (40 atoms, 16 k-points): from 19 s (bands at 9 k-points) to 7.2 min (bands at 320 k-points) on 16 vCPUs, summing to 13 min.", "r²SCAN single point with band energies (40 atoms, 16 k-points, bands at 2 k-points): 48 s on 4 vCPUs (Intel Xeon).", "BoltzTraP2, band interpolation and Boltzmann transport (40 atoms, 21 bands, 424 irreducible k-points): 11 s on 4 vCPUs (Intel Xeon).", "Together these used 3.5 vCPU-hours."]}}